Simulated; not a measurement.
{"formula": "Cu2RuO5", "space_group": "P4mm", "property": "orbital make-up of the electronic states", "method": {"name": "r²SCAN+rVV10, with Löwdin's projections of the states", "program": "our DFT code", "known_error": "In our tests on 61 crystals, our DFT code and VASP agreed within 0.05 eV on a centre and 1 point on a share nine times in ten, but another choice of orbitals often changes a share by 10 to 60% of itself, and typically moves a centre by 0.1 eV, or by 0.3 for an early metal's d and 0.7 for a metal's p."}, "notes": ["Our DFT code projects the states on free atoms' orbitals, made orthogonal by Löwdin's method, and our own script averages over energy, so counts and shares are approximate.", "A shell's centre is the mean energy of the middle 80% of its filled states, over all its element's atoms, and its marks are the means around their 10% and 90% points. Its count includes its share of the bonds, so a formally empty shell has one too.", "What a shell has below the lowest energy that is counted, as in the 2s bands of N, O and F, is left out, so its count can be short.", "Energies are from the valence-band top, and states are counted down to −12 eV. A shell may have gaps between its marks, so its centre is a mean and needn't be a level. Weight in a distant band can pull a mark far out, and the centre too.", "The shares of the highest filled and the lowest empty state are means over any states that are degenerate with them. Those within 0.3 eV can differ, since a flatter band nearby can outweigh that state.", "The rest of the states lies in shells that aren't named, such as most elements' outer s, or in no orbital, as between the atoms. Most metals' empty p shells aren't projected on, so their neighbours' counts and shares take in part of that weight.", "The remaining notes are on the crystal's structure and ground state.", "r²SCAN binds monovalent Cu in oxides too weakly against divalent Cu and the metal, by about 0.1 eV for each Cu atom in our test against measurement. So it makes Cu₂O unstable against CuO and Cu, though the real one is stable.", "Without a U, the gap in r²SCAN+rVV10 of a compound with moments on an open d shell can be several times too narrow.", "r²SCAN+rVV10 can choose the wrong magnetic order, or give one to a crystal that really has none."], "structure": {"cell": {"a": 5.375, "c": 4.867}, "sites": [["Cu", "2c", 0.5, 0, 0], ["Ru", "1a", 0, 0, 0.1896], ["O", "1a", 0, 0, 0.5296], ["O", "4d", 0.2285, 0.2285, 0.0364]], "relaxed_in": "r²SCAN+rVV10", "starting_structure": "a calculated one from the Alexandria database"}, "values": {"filled_shells": {"Cu 3d": {"electrons_per_atom": 9.2, "centre_eV": -2.43, "lower_mark_eV": -5.1, "upper_mark_eV": -1.1}, "Ru 4d": {"electrons_per_atom": 5.5, "centre_eV": -5.06, "lower_mark_eV": -7.2, "upper_mark_eV": -0.6}, "O 2p": {"electrons_per_atom": 4.8, "centre_eV": -4.1, "lower_mark_eV": -6.8, "upper_mark_eV": -1.3}}, "shares_within_0.3_eV_of_the_valence_band_top_percent": {"O 2p": 50, "Cu 3d": 42, "Ru 4d": 2, "the rest": 5}, "shares_within_0.3_eV_of_the_conduction_band_bottom_percent": {"Cu 3d": 66, "O 2p": 20, "Ru 4d": 2, "the rest": 12}, "shares_of_the_highest_filled_state_percent": {"O 2p": 55, "Cu 3d": 39, "Ru 4d": 2, "the rest": 4}, "shares_of_the_lowest_empty_state_percent": {"Cu 3d": 69, "O 2p": 14, "Ru 4d": 2, "the rest": 14}}, "ground_state": {"method": "r²SCAN+rVV10", "program": "our DFT code", "energy_above_hull_meV_per_atom": 179, "magnetic_order": "antiferromagnetic"}, "notes_on_the_results": {"notes": ["The remaining notes are on the crystal's structure and ground state.", "The crystal's relaxation began in space group Cm with 8 atoms in the primitive cell, and ended within 0.03 Å of the higher symmetry of space group P4mm."]}, "run_times": {"this_property": ["Our DFT code, r²SCAN+rVV10 single point with density of states (8 atoms, 6×6×6 k-mesh, 1,452-point k-mesh for the density of states, spin-polarised): 2.1 min on 16 vCPUs (AMD EPYC)."]}}